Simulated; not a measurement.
{"material": "amorphous AlTaO₄ on Ge₇Sn", "family": "amorphous insulators on silicon, germanium and other cubic channels", "design": {"channel": "Ge7Sn", "host": "Al", "guest": "Ta", "share": 0.5, "nitrogen": 0}, "what": "one periodic stack of amorphous AlTaO₄ and Ge₇Sn(001), with two interfaces", "formula": "Al23Sn12Ta23Ge76O108", "method": "A stack is periodic, with two abrupt interfaces on Ge₇Sn(001), and has no native oxide, interlayer, hydrogen or fixed charge. The insulator has just enough extra anions to take the electrons of the faces' cut bonds. The channel is an unstrained, ordered cell of eight atoms, and not a random alloy. The insulator was melted and quenched between the faces by the learned potential PET-MAD, with every mass set to 25 u, under restraints that keep the channel whole, its back bonds free of anions, the anions apart and the film unpolarised. Then r²SCAN relaxed it for up to about eight steps at one k-point, with the channel's inner planes held, and lined up the two sides by the potentials at their atoms. The insulator's edges are medians over 6 cells of the glass alone, which PET-MAD quenched and r²SCAN relaxed. They are from PBE0 with 1/ε∞ of exact exchange, in one snapshot of PET-MAD's zero-point and 300 K vibrations. The channel's edges are HSE06's at r²SCAN's lattice, with the valence edge raised as spin–orbit coupling raises r²SCAN's. The code is our DFT code, but for the channel's lattice and spin–orbit shift and the glass's ε∞, which are VASP's.", "check_against_measurements": {"summary": "This method failed its check, against internal photoemission from one group on 12 channels and photoemission from seven groups on silicon. Between channels, a change in the insulator's conduction edge over the channel's valence edge was 0.68 eV off (root mean square), where 0.5 was allowed and predicting no change gives 0.70. A change of insulator was 0.69 eV off for electrons, against 0.64, and 0.87 for holes, against 0.92. Without silica, both were about twice as far off as predicting no change. Against internal photoemission, the conduction edges of insulators other than silica lay 0.5 eV too low on silicon, on average, and 0.5 eV too high on germanium. Barriers for holes were 0.7 eV too high on average, and Al₂O₃'s and HfO₂'s on silicon 0.9 to 2.3 eV too high. Nine of the alloy channels weren't compared, SiGe among them. The channel's gap, which the barrier for electrons subtracts, is unchecked, as are the density, the permittivity and the bonds.", "properties": {}}, "caveats": ["The potential feels no long-range field, and it sets where the ions near the interface end up, and so the interface's dipole. Melting eight pairs again in r²SCAN moved their mean barriers by up to 0.7 eV, and the standard errors leave that out.", "A stack has a gap if r²SCAN gives it over 0.3 eV at its one k-point. The others are averaged in, and the mean is unsound if they are the majority.", "By our own rule, a cell is partly crystallised if its cations' strongest Bragg peak is over half a perfect crystal's. Glassy ones have 0.15 to 0.4 of it, and some lie between.", "The hybrid's gaps of these glasses can miss those of real films by about 2 eV either way. Silica's is 9.9 eV against a measured 8.9 (Afanas'ev and Stesmans, 2000)."], "caution": "Some of these results are doubtful; see the notes after them.", "against_photoemission": "This very pair wasn't compared. In the check's Al₂O₃ on Ge₇Sn, the insulator's conduction edge over the channel's valence edge is within 0.1 eV of one group's measured value, and the barrier for holes is 0.97 eV above what follows from that group's gap of the insulator. This design may miss by another amount.", "this_stack": {"electron_barrier_ev": 2.834, "hole_barrier_ev": 3.508, "r2scan_gap_at_one_k_point_ev": 0.566}, "mean_of_all_stacks": {"electron_barrier_ev": 2.465, "hole_barrier_ev": 3.878, "percent_with_a_gap": 80.0}, "partly_crystallised": false, "strongest_bragg_peak_of_the_cations": 0.223, "mean_atom_of_the_channel_faces": {"bonds_to_insulator_anions": 2.062, "bonds_to_insulator_cations": 0.062, "bonds_along_the_face": 0.0, "share_with_under_four_bonds": 0.0}, "largest_force_left_ev_angstrom": 0.046, "quench_ps": 14.7, "structure_from_learned_potential": {"lattice_angstrom": [[11.592, 0.0, 0.0], [0.0, 11.592, 0.0], [0.0, 0.0, 32.453]], "sites_fractional": [["Ge", 0.9799, 0.9728, 0.4478], ["Ge", 0.2843, 0.2814, 0.454], ["Ge", 0.9714, 0.4863, 0.454], ["Ge", 0.2402, 0.7659, 0.4485], ["Ge", 0.4667, 0.9533, 0.4517], ["Ge", 0.7596, 0.2763, 0.449], ["Ge", 0.4874, 0.4884, 0.4499], ["Ge", 0.7681, 0.7811, 0.4481], ["Ge", 0.1241, 0.3766, 0.4108], ["Sn", 0.3772, 0.1229, 0.4072], ["Ge", 0.1168, 0.8753, 0.4012], ["Sn", 0.3678, 0.6288, 0.4043], ["Ge", 0.6208, 0.3781, 0.4041], ["Sn", 0.8708, 0.1253, 0.4044], ["Ge", 0.6177, 0.8733, 0.404], ["Sn", 0.8735, 0.6285, 0.4028], ["Ge", 0.0064, 0.2552, 0.3603], ["Ge", 0.2453, 0.9981, 0.3588], ["Ge", 0.0038, 0.7525, 0.356], ["Ge", 0.2412, 0.4932, 0.3597], ["Ge", 0.5037, 0.2512, 0.3587], ["Ge", 0.7412, 0.996, 0.3584], ["Ge", 0.5028, 0.7507, 0.3575], ["Ge", 0.7438, 0.496, 0.3579], ["Ge", 0.125, 0.125, 0.314], ["Ge", 0.375, 0.375, 0.314], ["Ge", 0.125, 0.625, 0.314], ["Ge", 0.375, 0.875, 0.314], ["Ge", 0.625, 0.125, 0.314], ["Ge", 0.875, 0.375, 0.314], ["Ge", 0.625, 0.625, 0.314], ["Ge", 0.875, 0.875, 0.314], ["Ge", 0.0041, 0.9959, 0.2709], ["Ge", 0.2459, 0.2541, 0.2709], ["Ge", 0.0041, 0.4959, 0.2709], ["Ge", 0.2459, 0.7541, 0.2709], ["Ge", 0.5041, 0.9959, 0.2709], ["Ge", 0.7459, 0.2541, 0.2709], ["Ge", 0.5041, 0.4959, 0.2709], ["Ge", 0.7459, 0.7541, 0.2709], ["Ge", 0.125, 0.375, 0.2247], ["Sn", 0.375, 0.125, 0.2247], ["Ge", 0.125, 0.875, 0.2247], ["Sn", 0.375, 0.625, 0.2247], ["Ge", 0.625, 0.375, 0.2247], ["Sn", 0.875, 0.125, 0.2247], ["Ge", 0.625, 0.875, 0.2247], ["Sn", 0.875, 0.625, 0.2247], ["Ge", 0.0041, 0.2541, 0.1786], ["Ge", 0.2459, 0.9959, 0.1786], ["Ge", 0.0041, 0.7541, 0.1786], ["Ge", 0.2459, 0.4959, 0.1786], ["Ge", 0.5041, 0.2541, 0.1786], ["Ge", 0.7459, 0.9959, 0.1786], ["Ge", 0.5041, 0.7541, 0.1786], ["Ge", 0.7459, 0.4959, 0.1786], ["Ge", 0.125, 0.125, 0.1354], ["Ge", 0.375, 0.375, 0.1354], ["Ge", 0.125, 0.625, 0.1354], ["Ge", 0.375, 0.875, 0.1354], ["Ge", 0.625, 0.125, 0.1354], ["Ge", 0.875, 0.375, 0.1354], ["Ge", 0.625, 0.625, 0.1354], ["Ge", 0.875, 0.875, 0.1354], ["Ge", 0.0096, 0.9898, 0.0957], ["Ge", 0.2506, 0.2519, 0.0909], ["Ge", 0.0021, 0.5028, 0.0911], ["Ge", 0.2547, 0.7512, 0.0929], ["Ge", 0.5034, 0.9976, 0.0895], ["Ge", 0.7443, 0.2545, 0.0918], ["Ge", 0.4996, 0.5023, 0.0924], ["Ge", 0.7523, 0.7504, 0.09], ["Ge", 0.134, 0.3873, 0.0489], ["Sn", 0.381, 0.1314, 0.0405], ["Ge", 0.1433, 0.8855, 0.0514], ["Sn", 0.3776, 0.6291, 0.0417], ["Ge", 0.6226, 0.3833, 0.0488], ["Sn", 0.884, 0.1204, 0.0523], ["Ge", 0.6321, 0.8767, 0.0457], ["Sn", 0.8839, 0.6281, 0.0389], ["Ge", 0.0177, 0.2526, 0.0113], ["Ge", 0.2566, 0.9915, 0.9955], ["Ge", 0.0592, 0.7415, 0.0052], ["Ge", 0.2408, 0.5034, 0.9944], ["Ge", 0.478, 0.3034, 0.0007], ["Ge", 0.7635, 0.9945, 0.0033], ["Ge", 0.5442, 0.7303, 0.0002], ["Ge", 0.7344, 0.4996, 0.9986], ["Ta", 0.6771, 0.2212, 0.8521], ["Ta", 0.4698, 0.9306, 0.5553], ["Al", 0.1105, 0.1416, 0.9294], ["O", 0.3377, 0.3668, 0.6769], ["O", 0.6377, 0.7344, 0.7218], ["Ta", 0.3848, 0.661, 0.8264], ["O", 0.7046, 0.2236, 0.5982], ["O", 0.4086, 0.0829, 0.5537], ["O", 0.7431, 0.2668, 0.7975], ["O", 0.3482, 0.8635, 0.4655], ["O", 0.5309, 0.9534, 0.5002], ["Al", 0.4955, 0.9045, 0.92], ["Al", 0.1486, 0.8648, 0.6847], ["O", 0.8808, 0.6744, 0.641], ["Al", 0.2404, 0.2781, 0.8493], ["Ta", 0.3438, 0.0126, 0.6513], ["O", 0.2707, 0.2192, 0.5022], ["O", 0.0733, 0.9234, 0.5708], ["O", 0.1341, 0.6254, 0.9805], ["O", 0.8467, 0.8892, 0.9739], ["Ta", 0.6228, 0.6458, 0.5324], ["O", 0.5318, 0.5184, 0.9186], ["O", 0.0754, 0.8359, 0.9599], ["Al", 0.4619, 0.2809, 0.6829], ["O", 0.8081, 0.7698, 0.8375], ["Al", 0.5046, 0.6717, 0.7352], ["O", 0.4121, 0.7911, 0.731], ["O", 0.4677, 0.9385, 0.622], ["O", 0.5225, 0.7668, 0.9464], ["O", 0.8836, 0.0861, 0.5501], ["O", 0.8576, 0.3869, 0.4634], ["O", 0.0346, 0.9687, 0.6784], ["O", 0.3496, 0.5289, 0.865], ["O", 0.9713, 0.2144, 0.6551], ["O", 0.0535, 0.0256, 0.4891], ["Al", 0.9708, 0.3618, 0.6408], ["O", 0.4848, 0.7065, 0.8672], ["Al", 0.5904, 0.1247, 0.9438], ["O", 0.9832, 0.0719, 0.8322], ["Ta", 0.6488, 0.9511, 0.6333], ["O", 0.6273, 0.3638, 0.87], ["O", 0.8092, 0.8707, 0.7121], ["O", 0.34, 0.8117, 0.8088], ["Ta", 0.4353, 0.1757, 0.7778], ["O", 0.9269, 0.1299, 0.7345], ["Al", 0.1117, 0.6271, 0.5298], ["Ta", 0.3279, 0.5219, 0.6685], ["Ta", 0.8057, 0.2382, 0.7459], ["O", 0.1157, 0.1551, 0.5559], ["Al", 0.712, 0.303, 0.6443], ["O", 0.4859, 0.2719, 0.7361], ["O", 0.6463, 0.6226, 0.9849], ["O", 0.9082, 0.3128, 0.9797], ["O", 0.3866, 0.3882, 0.4688], ["O", 0.4422, 0.5541, 0.6274], ["O", 0.7589, 0.06, 0.8351], ["O", 0.5431, 0.5421, 0.4982], ["O", 0.5804, 0.9605, 0.6896], ["O", 0.7213, 0.0981, 0.9686], ["Ta", 0.2717, 0.1771, 0.5595], ["O", 0.4231, 0.0199, 0.7623], ["Al", 0.1882, 0.843, 0.5858], ["Al", 0.1696, 0.6484, 0.7517], ["O", 0.1883, 0.1428, 0.873], ["Al", 0.9933, 0.4403, 0.5526], ["O", 0.1507, 0.3876, 0.8363], ["Ta", 0.2341, 0.8494, 0.9218], ["Ta", 0.8668, 0.622, 0.8608], ["O", 0.8222, 0.4028, 0.6322], ["O", 0.8282, 0.2283, 0.8856], ["O", 0.745, 0.2401, 0.692], ["O", 0.4818, 0.555, 0.7022], ["Al", 0.0295, 0.037, 0.5424], ["O", 0.533, 0.7596, 0.5532], ["O", 0.8734, 0.8758, 0.468], ["O", 0.6301, 0.9746, 0.5766], ["Ta", 0.9188, 0.3624, 0.9234], ["O", 0.2521, 0.5907, 0.7125], ["Al", 0.5712, 0.6674, 0.9078], ["O", 0.8372, 0.4614, 0.8807], ["O", 0.2306, 0.6167, 0.8023], ["O", 0.2121, 0.698, 0.9066], ["O", 0.6976, 0.8056, 0.6381], ["O", 0.0478, 0.2752, 0.9119], ["Al", 0.8036, 0.5533, 0.6146], ["Ta", 0.923, 0.0788, 0.6787], ["O", 0.2082, 0.5323, 0.6269], ["O", 0.259, 0.0947, 0.615], ["O", 0.1507, 0.4849, 0.5437], ["O", 0.1995, 0.9885, 0.7935], ["O", 0.749, 0.4332, 0.9497], ["O", 0.7125, 0.0773, 0.748], ["Ta", 0.9397, 0.8813, 0.927], ["O", 0.7085, 0.2237, 0.4979], ["Al", 0.1172, 0.523, 0.8206], ["Al", 0.6844, 0.4708, 0.9015], ["O", 0.1717, 0.707, 0.4911], ["O", 0.7886, 0.0321, 0.6485], ["Ta", 0.7142, 0.9016, 0.8432], ["O", 0.1219, 0.179, 0.9827], ["Al", 0.8821, 0.0873, 0.8741], ["O", 0.501, 0.0102, 0.9564], ["O", 0.6963, 0.5811, 0.6573], ["O", 0.3501, 0.3039, 0.8871], ["Ta", 0.7888, 0.2111, 0.5491], ["Ta", 0.3132, 0.8925, 0.7579], ["O", 0.7072, 0.6231, 0.8903], ["Al", 0.1106, 0.5865, 0.9179], ["O", 0.5749, 0.3631, 0.6571], ["O", 0.11, 0.8939, 0.8795], ["O", 0.0559, 0.5553, 0.7692], ["O", 0.9869, 0.0529, 0.9174], ["O", 0.8343, 0.9415, 0.8877], ["O", 0.3804, 0.4071, 0.9774], ["O", 0.634, 0.8849, 0.7915], ["O", 0.542, 0.178, 0.8178], ["O", 0.3036, 0.2269, 0.8034], ["O", 0.208, 0.0213, 0.9435], ["Ta", 0.1268, 0.0185, 0.8422], ["Ta", 0.7754, 0.7143, 0.6881], ["O", 0.0179, 0.4895, 0.6652], ["O", 0.8579, 0.5634, 0.8081], ["Ta", 0.0436, 0.6212, 0.6322], ["O", 0.432, 0.14, 0.6686], ["O", 0.702, 0.5702, 0.5737], ["O", 0.999, 0.4959, 0.9354], ["O", 0.363, 0.8959, 0.8938], ["O", 0.1203, 0.698, 0.5798], ["O", 0.3038, 0.3191, 0.5835], ["O", 0.0589, 0.3624, 0.5969], ["O", 0.8812, 0.3809, 0.7438], ["O", 0.2335, 0.4907, 0.936], ["O", 0.6092, 0.8817, 0.8846], ["O", 0.6093, 0.126, 0.8913], ["O", 0.722, 0.7176, 0.4959], ["O", 0.0403, 0.5899, 0.8629], ["O", 0.9396, 0.5516, 0.5853], ["O", 0.8578, 0.6261, 0.724], ["Al", 0.9096, 0.5237, 0.759], ["Al", 0.1979, 0.4211, 0.5892], ["Ta", 0.6718, 0.9309, 0.7362], ["O", 0.1717, 0.8003, 0.7394], ["O", 0.3231, 0.8652, 0.56], ["O", 0.4835, 0.6183, 0.7853], ["O", 0.0842, 0.731, 0.6694], ["O", 0.2649, 0.9714, 0.7036], ["O", 0.9236, 0.731, 0.9077], ["O", 0.2346, 0.8705, 0.6379], ["Al", 0.562, 0.5184, 0.6573], ["O", 0.8847, 0.3346, 0.5451], ["Ta", 0.3816, 0.4419, 0.9115], ["O", 0.5398, 0.2637, 0.9545], ["O", 0.3047, 0.85, 0.9766], ["O", 0.9853, 0.5431, 0.5056]]}, "structure_after_r2scan": {"lattice_angstrom": [[11.592, 0.0, 0.0], [0.0, 11.592, 0.0], [0.0, 0.0, 32.453]], "sites_fractional": [["Ge", 0.9806, 0.9701, 0.4462], ["Ge", 0.2796, 0.2806, 0.452], ["Ge", 0.9704, 0.4843, 0.4516], ["Ge", 0.2401, 0.7654, 0.4465], ["Ge", 0.4658, 0.9524, 0.4492], ["Ge", 0.7591, 0.2761, 0.4467], ["Ge", 0.4854, 0.4837, 0.4475], ["Ge", 0.7654, 0.7811, 0.4461], ["Ge", 0.1224, 0.3754, 0.4099], ["Sn", 0.376, 0.1237, 0.4069], ["Ge", 0.1151, 0.8725, 0.4], ["Sn", 0.3695, 0.6287, 0.4039], ["Ge", 0.6193, 0.3754, 0.4028], ["Sn", 0.8731, 0.1253, 0.4044], ["Ge", 0.6156, 0.8724, 0.4029], ["Sn", 0.8729, 0.6291, 0.4023], ["Ge", 0.0062, 0.2546, 0.3591], ["Ge", 0.2447, 0.997, 0.3582], ["Ge", 0.0027, 0.7513, 0.3547], ["Ge", 0.2415, 0.4932, 0.3591], ["Ge", 0.5025, 0.2496, 0.3574], ["Ge", 0.7417, 0.9966, 0.3579], ["Ge", 0.5027, 0.75, 0.3563], ["Ge", 0.7434, 0.4955, 0.3573], ["Ge", 0.125, 0.125, 0.314], ["Ge", 0.375, 0.375, 0.314], ["Ge", 0.125, 0.625, 0.314], ["Ge", 0.375, 0.875, 0.314], ["Ge", 0.625, 0.125, 0.314], ["Ge", 0.875, 0.375, 0.314], ["Ge", 0.625, 0.625, 0.314], ["Ge", 0.875, 0.875, 0.314], ["Ge", 0.0041, 0.9959, 0.2709], ["Ge", 0.2459, 0.2541, 0.2709], ["Ge", 0.0041, 0.4959, 0.2709], ["Ge", 0.2459, 0.7541, 0.2709], ["Ge", 0.5041, 0.9959, 0.2709], ["Ge", 0.7459, 0.2541, 0.2709], ["Ge", 0.5041, 0.4959, 0.2709], ["Ge", 0.7459, 0.7541, 0.2709], ["Ge", 0.125, 0.375, 0.2247], ["Sn", 0.375, 0.125, 0.2247], ["Ge", 0.125, 0.875, 0.2247], ["Sn", 0.375, 0.625, 0.2247], ["Ge", 0.625, 0.375, 0.2247], ["Sn", 0.875, 0.125, 0.2247], ["Ge", 0.625, 0.875, 0.2247], ["Sn", 0.875, 0.625, 0.2247], ["Ge", 0.0041, 0.2541, 0.1786], ["Ge", 0.2459, 0.9959, 0.1786], ["Ge", 0.0041, 0.7541, 0.1786], ["Ge", 0.2459, 0.4959, 0.1786], ["Ge", 0.5041, 0.2541, 0.1786], ["Ge", 0.7459, 0.9959, 0.1786], ["Ge", 0.5041, 0.7541, 0.1786], ["Ge", 0.7459, 0.4959, 0.1786], ["Ge", 0.125, 0.125, 0.1354], ["Ge", 0.375, 0.375, 0.1354], ["Ge", 0.125, 0.625, 0.1354], ["Ge", 0.375, 0.875, 0.1354], ["Ge", 0.625, 0.125, 0.1354], ["Ge", 0.875, 0.375, 0.1354], ["Ge", 0.625, 0.625, 0.1354], ["Ge", 0.875, 0.875, 0.1354], ["Ge", 0.0062, 0.9914, 0.0955], ["Ge", 0.249, 0.2515, 0.0908], ["Ge", 0.0014, 0.5022, 0.0912], ["Ge", 0.2531, 0.7534, 0.0924], ["Ge", 0.5011, 0.9981, 0.0897], ["Ge", 0.744, 0.2536, 0.0919], ["Ge", 0.4983, 0.5024, 0.0917], ["Ge", 0.7505, 0.7509, 0.09], ["Ge", 0.1298, 0.3844, 0.0484], ["Sn", 0.3753, 0.1275, 0.039], ["Ge", 0.1356, 0.8826, 0.0506], ["Sn", 0.3735, 0.6295, 0.0403], ["Ge", 0.6202, 0.3807, 0.0479], ["Sn", 0.8798, 0.1185, 0.0506], ["Ge", 0.6286, 0.8764, 0.0458], ["Sn", 0.8783, 0.6248, 0.0384], ["Ge", 0.0159, 0.248, 0.0105], ["Ge", 0.2488, 0.9852, 0.9953], ["Ge", 0.0524, 0.7374, 0.0049], ["Ge", 0.2363, 0.5011, 0.9952], ["Ge", 0.4752, 0.2996, 0.0003], ["Ge", 0.7528, 0.9977, 0.0028], ["Ge", 0.5401, 0.7312, 0.9997], ["Ge", 0.726, 0.5001, 0.9977], ["Ta", 0.6734, 0.2177, 0.8498], ["Ta", 0.468, 0.9192, 0.5527], ["Al", 0.1044, 0.1345, 0.9284], ["O", 0.3348, 0.3575, 0.6747], ["O", 0.6348, 0.7237, 0.7198], ["Ta", 0.3837, 0.6508, 0.8273], ["O", 0.7046, 0.2165, 0.5954], ["O", 0.4052, 0.072, 0.5494], ["O", 0.7391, 0.2593, 0.7948], ["O", 0.3386, 0.8743, 0.4619], ["O", 0.5299, 0.9418, 0.4979], ["Al", 0.4856, 0.9006, 0.9175], ["Al", 0.1492, 0.855, 0.6833], ["O", 0.8798, 0.6644, 0.6398], ["Al", 0.2335, 0.2702, 0.8489], ["Ta", 0.344, 0.0018, 0.6496], ["O", 0.2657, 0.218, 0.5004], ["O", 0.0711, 0.9141, 0.5704], ["O", 0.1272, 0.6208, 0.9805], ["O", 0.8309, 0.8913, 0.9717], ["Ta", 0.6239, 0.6386, 0.5296], ["O", 0.5278, 0.5084, 0.9197], ["O", 0.0649, 0.8321, 0.9595], ["Al", 0.459, 0.2716, 0.6809], ["O", 0.7984, 0.7612, 0.8372], ["Al", 0.5028, 0.6615, 0.7352], ["O", 0.4112, 0.7813, 0.7308], ["O", 0.4659, 0.9276, 0.6194], ["O", 0.5186, 0.7673, 0.9454], ["O", 0.8832, 0.0789, 0.5469], ["O", 0.8522, 0.3905, 0.4611], ["O", 0.0351, 0.9599, 0.6766], ["O", 0.3471, 0.5187, 0.8671], ["O", 0.9707, 0.2049, 0.6519], ["O", 0.0571, 0.0131, 0.4885], ["Al", 0.97, 0.3529, 0.6382], ["O", 0.4838, 0.6957, 0.8682], ["Al", 0.5745, 0.1254, 0.9416], ["O", 0.9783, 0.0629, 0.83], ["Ta", 0.6468, 0.9412, 0.6313], ["O", 0.6246, 0.3612, 0.8673], ["O", 0.8079, 0.859, 0.7107], ["O", 0.3408, 0.8005, 0.8081], ["Ta", 0.4283, 0.1692, 0.7768], ["O", 0.9268, 0.1227, 0.7318], ["Al", 0.1157, 0.6196, 0.5274], ["Ta", 0.3257, 0.5131, 0.6679], ["Ta", 0.8051, 0.2305, 0.7436], ["O", 0.1156, 0.1448, 0.5549], ["Al", 0.7104, 0.2952, 0.6417], ["O", 0.4777, 0.2631, 0.7343], ["O", 0.6397, 0.6228, 0.9815], ["O", 0.9039, 0.304, 0.9786], ["O", 0.3783, 0.3905, 0.4664], ["O", 0.4402, 0.5455, 0.6272], ["O", 0.7526, 0.055, 0.8334], ["O", 0.5462, 0.534, 0.4953], ["O", 0.5766, 0.9504, 0.6875], ["O", 0.6991, 0.1042, 0.9711], ["Ta", 0.2712, 0.1686, 0.5568], ["O", 0.4167, 0.0131, 0.762], ["Al", 0.1873, 0.8337, 0.5842], ["Al", 0.169, 0.6383, 0.7519], ["O", 0.1811, 0.1345, 0.8721], ["Al", 0.9954, 0.4338, 0.5504], ["O", 0.1444, 0.381, 0.8362], ["Ta", 0.2255, 0.8418, 0.9217], ["Ta", 0.8599, 0.6157, 0.8606], ["O", 0.8213, 0.3947, 0.6296], ["O", 0.8253, 0.2225, 0.8832], ["O", 0.7449, 0.235, 0.6898], ["O", 0.4805, 0.5448, 0.7019], ["Al", 0.0285, 0.0271, 0.5413], ["O", 0.5301, 0.7505, 0.5498], ["O", 0.869, 0.8776, 0.4656], ["O", 0.6278, 0.9635, 0.5746], ["Ta", 0.9146, 0.3546, 0.9227], ["O", 0.25, 0.5787, 0.7128], ["Al", 0.5666, 0.6574, 0.9104], ["O", 0.8322, 0.4549, 0.8807], ["O", 0.2286, 0.6073, 0.8029], ["O", 0.2052, 0.6899, 0.9068], ["O", 0.6958, 0.7957, 0.6365], ["O", 0.0444, 0.2694, 0.9112], ["Al", 0.8026, 0.5457, 0.6124], ["Ta", 0.9232, 0.0698, 0.6764], ["O", 0.2074, 0.5227, 0.6256], ["O", 0.2611, 0.0836, 0.6129], ["O", 0.1537, 0.4779, 0.5422], ["O", 0.1957, 0.9754, 0.7934], ["O", 0.7428, 0.4274, 0.9499], ["O", 0.7132, 0.0676, 0.7447], ["Ta", 0.929, 0.8769, 0.9265], ["O", 0.7095, 0.2194, 0.4954], ["Al", 0.1124, 0.5171, 0.821], ["Al", 0.6798, 0.4634, 0.9013], ["O", 0.175, 0.7023, 0.4894], ["O", 0.7867, 0.0227, 0.6473], ["Ta", 0.7068, 0.8962, 0.8412], ["O", 0.119, 0.174, 0.9815], ["Al", 0.8767, 0.0804, 0.8717], ["O", 0.4854, 0.0102, 0.9525], ["O", 0.6946, 0.5709, 0.6555], ["O", 0.3406, 0.2942, 0.8874], ["Ta", 0.7902, 0.2053, 0.5463], ["Ta", 0.311, 0.8825, 0.7574], ["O", 0.7016, 0.6156, 0.8906], ["Al", 0.1069, 0.5767, 0.918], ["O", 0.5728, 0.3538, 0.6553], ["O", 0.1025, 0.8863, 0.8791], ["O", 0.053, 0.5483, 0.7693], ["O", 0.9795, 0.0476, 0.9159], ["O", 0.8298, 0.9345, 0.8847], ["O", 0.3739, 0.4048, 0.9799], ["O", 0.6307, 0.8782, 0.789], ["O", 0.5376, 0.1745, 0.816], ["O", 0.2966, 0.2191, 0.8029], ["O", 0.2005, 0.0138, 0.9431], ["Ta", 0.1212, 0.0092, 0.8414], ["Ta", 0.7736, 0.7034, 0.6866], ["O", 0.0166, 0.4797, 0.6632], ["O", 0.8543, 0.5558, 0.8079], ["Ta", 0.0439, 0.6111, 0.6302], ["O", 0.4326, 0.1306, 0.6661], ["O", 0.7032, 0.5643, 0.5713], ["O", 0.9943, 0.4883, 0.9354], ["O", 0.3523, 0.8866, 0.8921], ["O", 0.1219, 0.6886, 0.5778], ["O", 0.3046, 0.3089, 0.5821], ["O", 0.0601, 0.3555, 0.5948], ["O", 0.8821, 0.3724, 0.7431], ["O", 0.2292, 0.4828, 0.937], ["O", 0.5973, 0.8855, 0.881], ["O", 0.6057, 0.1265, 0.89], ["O", 0.7215, 0.7138, 0.4934], ["O", 0.035, 0.5842, 0.863], ["O", 0.94, 0.5434, 0.5837], ["O", 0.8538, 0.6145, 0.7231], ["Al", 0.9071, 0.5156, 0.7589], ["Al", 0.1998, 0.4122, 0.5875], ["Ta", 0.6698, 0.9213, 0.7337], ["O", 0.171, 0.7894, 0.7383], ["O", 0.3207, 0.8546, 0.5576], ["O", 0.4811, 0.6087, 0.7857], ["O", 0.0844, 0.7216, 0.6673], ["O", 0.2646, 0.9601, 0.7024], ["O", 0.9132, 0.7261, 0.9076], ["O", 0.2352, 0.86, 0.6363], ["Al", 0.5599, 0.5092, 0.6568], ["O", 0.8882, 0.3272, 0.5423], ["Ta", 0.3785, 0.4288, 0.9132], ["O", 0.5207, 0.2661, 0.9505], ["O", 0.297, 0.8433, 0.976], ["O", 0.9894, 0.5371, 0.5036]]}, "definitions": "The barrier for holes is the channel's valence edge less the insulator's, and that for electrons is the insulator's conduction edge less the channel's. By our own rule, the glass's valence edge passes over one filled level for every 20 anions, which in oxides usually puts it 0.2 to 0.7 eV under the highest, and with nitrogen can put it further. Its conduction edge passes over up to as many empty levels that are spread over fewer than ten atoms.", "notes_on_the_results": {"caveats": ["The channel has next to no gap in this calculation, and any that the real one has would lower the barrier for electrons."]}, "run_times": ["r²SCAN and HSE06 on the channel's crystal in our DFT code (8 atoms): 55 s on 16 vCPUs (Intel Xeon).", "melt, quench and vibrations of the glass with PET-MAD, 6 runs (108 atoms): 1,697 to 1,790 s each on 4 vCPUs (AMD EPYC).", "r²SCAN relaxation of the glass in our DFT code, 6 runs (108 atoms): 125 to 575 s each on 16 vCPUs (AMD EPYC).", "levels of the glass in our DFT code, once with HSE06 and twice with dielectric-dependent PBE0, 6 runs (108 atoms): 189 to 618 s each on 16 vCPUs (AMD EPYC, Intel Xeon).", "melt and quench of the insulator on the channel with PET-MAD, 10 runs (242 atoms): 576 to 2,138 s each on 16 vCPUs (AMD EPYC, Intel Xeon).", "r²SCAN relaxation of the stack in our DFT code, 10 runs (242 atoms): 226 to 485 s each on 16 vCPUs (AMD EPYC, Intel Xeon)."]}